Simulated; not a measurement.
{"formula": "ScHfNi2Al4", "space_group": "Amm2", "property": "orbital make-up of the electronic states", "method": {"name": "r²SCAN, with Löwdin's projections of the states", "program": "our DFT code", "known_error": "In our tests on 61 crystals, our DFT code and VASP agreed within 0.05 eV on a centre and 1 point on a share nine times in ten, but another choice of orbitals often changes a share by 10 to 60% of itself, and typically moves a centre by 0.1 eV, or by 0.3 for an early metal's d and 0.7 for a metal's p."}, "notes": ["Our DFT code projects the states on free atoms' orbitals, made orthogonal by Löwdin's method, and our own script averages over energy, so counts and shares are approximate.", "A shell's centre is the mean energy of the middle 80% of its filled states, over all its element's atoms, and its marks are the means around their 10% and 90% points. Its count includes its share of the bonds, so a formally empty shell has one too.", "Energies are from the Fermi level, and states are counted down to −12 eV, or −17 for Sc 3d, Hf 5d and Al 3p. A shell may have gaps between its marks, so its centre is a mean and needn't be a level. Weight in a distant band can pull a mark far out, and the centre too.", "Densities of states are of both spins, and are converged to about 5%, except beside narrow peaks and in dips. Those at the Fermi level are averaged over about 0.1 eV, so beside a steep edge they take in its tail.", "The rest of the states lies in shells that aren't named, such as most elements' outer s, or in no orbital, as between the atoms. Most metals' empty p shells aren't projected on, so their neighbours' counts and shares take in part of that weight.", "The d shell of Sc is wide enough to take in part of the neighbours' states, so its weight in the filled states and at the Fermi level can be too high.", "These states are calculated without spin–orbit coupling, which would split Hf 5d."], "structure": {"cell": {"a": 6.523, "b": 4.016, "c": 9.461}, "sites": [["Sc", "2a", 0, 0, 0], ["Hf", "2b", 0.5, 0, 0.1358], ["Ni", "2a", 0, 0, 0.2756], ["Ni", "2b", 0.5, 0, 0.8599], ["Al", "4c", 0.2008, 0, 0.7124], ["Al", "4c", 0.301, 0, 0.4235]], "relaxed_in": "r²SCAN", "starting_structure": "a calculated one from the Open Quantum Materials Database"}, "values": {"filled_shells": {"Sc 3d": {"electrons_per_atom": 1.9, "centre_eV": -2.06, "lower_mark_eV": -5.3, "upper_mark_eV": -0.4}, "Hf 5d": {"electrons_per_atom": 3.1, "centre_eV": -2.4, "lower_mark_eV": -5.8, "upper_mark_eV": -0.4}, "Ni 3d": {"electrons_per_atom": 8.9, "centre_eV": -2.47, "lower_mark_eV": -3.6, "upper_mark_eV": -1.4}, "Al 3p": {"electrons_per_atom": 2.4, "centre_eV": -3.34, "lower_mark_eV": -7.1, "upper_mark_eV": -0.8}}, "states_at_the_fermi_level_per_eV_per_atom": 0.24, "mean_states_per_eV_per_atom_in_ranges_from_the_fermi_level": {"−1.5 to 0 eV": 0.59, "−0.3 to 0 eV": 0.3, "0 to 0.3 eV": 0.22, "0 to 1.5 eV": 0.52}, "shares_at_the_fermi_level_percent": {"Hf 5d": 28, "Al 3p": 25, "Sc 3d": 19, "Ni 3d": 19, "the rest": 9}, "states_at_the_fermi_level_per_eV_per_atom_of_its_element": {"Sc 3d": 0.36, "Hf 5d": 0.54, "Ni 3d": 0.18, "Al 3p": 0.12}}, "ground_state": {"method": "r²SCAN", "program": "our DFT code", "energy_above_hull_meV_per_atom": 1, "magnetic_order": "none"}, "notes_on_the_results": {"notes": ["Within 1.5 eV of the Fermi level the density of states, per eV and atom and averaged over about 0.1 eV, is highest (0.94) at +0.85 eV. Within 1.5 eV of the Fermi level it is lowest (0.20) at +0.15 eV."]}, "run_times": {"this_property": ["Our DFT code, r²SCAN single point with density of states (8 atoms, 600 k-points, 3,240-point k-mesh for the density of states): 43 s on 16 vCPUs (AMD EPYC)."]}}